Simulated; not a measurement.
{"formula": "Sr2MgWO6", "space_group": "Fm-3m", "property": "elastic stiffness", "method": {"name": "r²SCAN, from the stresses under strains of about 1% with the atoms relaxed, at 0 K", "program": "dft", "known_error": "In our tests of r²SCAN on semiconductors and insulators without moments, the bulk modulus was typically 6% from the measured one (167 crystals), and the shear modulus 4%, mostly too high (57)."}, "notes": ["The constants are the independent ones, in Voigt's notation.", "The first three moduli are a polycrystal's, as Hill's means of Reuss's and Voigt's bounds, and they give the sound speeds and the Debye temperature. The hydrostatic bulk modulus is a single crystal's, in the limit of zero pressure. The minimum conductivity is Cahill's estimate of what vibrations alone would carry in the same solid fully disordered, at high temperature, and isn't the crystal's.", "An elastically stable crystal can still have unstable vibrations.", "The values leave out spin–orbit coupling.", "The remaining notes are on the crystal's structure and ground state.", "A real form can lie above another if it is made at high pressure or temperature. DFT can also misrank two forms, as r²SCAN puts rutile above anatase, and hcp Co above bcc.", "In a wide-gap oxide of Ti, V, Nb, Ta, Mo or W, the gap in r²SCAN is typically 0 to 15% below the measured edge of absorption, by our tests."], "caution": "The crystal's structure or ground state is in some doubt; see the notes after the results.", "structure": {"cell": {"a": 7.911}, "sites": [["Sr", "8c", 0.25, 0.25, 0.25], ["Mg", "4a", 0, 0, 0], ["W", "4b", 0.5, 0.5, 0.5], ["O", "24e", 0.2581, 0, 0]], "relaxed_in": "r²SCAN", "starting_structure": "a calculated one from the Materials Project"}, "values": {"bulk_modulus_GPa": 146, "shear_modulus_GPa": 93.5, "young_modulus_GPa": 231, "poisson_ratio": 0.24, "elastically_stable": true, "elastic_constants_GPa": {"C11": 264, "C12": 86.4, "C44": 96.7}, "density_g_per_cm3": 6.43, "hydrostatic_bulk_modulus_GPa": 146, "bulk_modulus_bounds_GPa": [146, 146], "shear_modulus_bounds_GPa": [93.4, 93.6], "universal_anisotropy_index": 0.01, "bulk_over_shear_modulus": 1.56, "young_moduli_along_x_y_z_GPa": [222, 222, 222], "linear_compressibilities_along_x_y_z_per_TPa": [2.29, 2.29, 2.29], "longitudinal_sound_speed_km_per_s": 6.48, "transverse_sound_speed_km_per_s": 3.81, "mean_sound_speed_km_per_s": 4.23, "debye_temperature_K": 544, "minimum_lattice_thermal_conductivity_W_per_m_K": 1.5}, "ground_state": {"method": "r²SCAN", "program": "dft", "energy_above_hull_meV_per_atom": 6, "magnetic_order": "none"}, "notes_on_the_results": {"notes": ["The remaining notes are on the crystal's structure and ground state.", "The crystal lies 6 meV per atom above another structure of this formula, one from the Materials Project in space group I4/m."]}, "run_times": {"this_property": ["r²SCAN relaxation in a fixed cell for the elastic constants, 2 runs (10 atoms, 6×6×6 k-mesh, 4 steps): 8 to 12 s each on 16 vCPUs (AMD EPYC)."]}}